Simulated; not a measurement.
{"formula": "Sr2NiV11O22", "space_group": "Pm", "property": "effective masses", "method": {"name": "r²SCAN+U without spin–orbit coupling or phonons, as the bare bands' conductivity masses, averaged over each edge's carriers at 300 K", "program": "The DFT code and BoltzTraP2 26.3.1"}, "notes": ["A carrier's mass is the harmonic mean over directions.", "The distance to the next band is the least at one k-point, among the states within 0.1 eV of the edge.", "A density-of-states mass is that of one band with both spins which would hold as many carriers.", "The moments are held in their order, which a real crystal may have lost at 300 K. Another order, even of nearly the same energy, can halve or double a heavy mass.", "These masses can depend strongly on the U, and with the same U two codes differed by a quarter in one of our tests. Real carriers in such a crystal may hop as small polarons, which are left out.", "Coordinates of k are in the reciprocal axes of the conventional cell.", "The remaining notes are on the crystal's structure and ground state.", "In our tests on oxides, the gap in r²SCAN with a U missed measured ones by 0.5 eV on average, and was about as often too wide as too narrow.", "r²SCAN+U can choose the wrong magnetic order, or give one to a crystal that really has none.", "With a U, an order of the d orbitals can distort a crystal far more than it really does."], "caution": "Some of these results are doubtful; see the notes after them.", "values": {"electron_mass_mₑ": 7.5, "electron_masses_by_direction_mₑ": {"at 2° from c": 3.1, "along b": 20, "at 2° from the normal to the bc plane": 40}, "electron_density_of_states_mass_mₑ": 6.1, "effective_density_of_conduction_states_at_300_K_per_cm3": 3.8e+20, "conduction_bottom_at": "zone-boundary point k = (0.5, 0.5, 0)", "distance_to_the_next_conduction_band_of_its_spin_eV": 0.01, "distance_to_the_conduction_bottom_of_the_other_spin_eV": 0.65, "hole_mass_mₑ": 5.4, "hole_masses_by_direction_mₑ": {"at 4° from a": 2.6, "at 4° from the normal to the ab plane": 8.0, "along b": 21}, "hole_density_of_states_mass_mₑ": 6.0, "effective_density_of_valence_states_at_300_K_per_cm3": 3.7e+20, "valence_top_at": "near k = (0.55, 0, −0.16)", "distance_to_the_next_valence_band_of_its_spin_eV": 0.0, "distance_to_the_valence_top_of_the_other_spin_eV": 0.06}, "structure": {"cell": {"a": 5.72, "b": 13.089, "c": 5.831, "beta": 119.18}, "sites": [["Sr", "1a", 0, 0, 0], ["Sr", "1b", 0.3117, 0.5, 0.6492], ["Ni", "1a", 0.3214, 0, 0.6603], ["V", "1b", 0.9793, 0.5, 0.9794], ["V", "2c", 0.148, 0.2513, 0.3162], ["V", "2c", 0.1509, 0.2494, 0.8178], ["V", "2c", 0.6458, 0.2514, 0.8145], ["V", "2c", 0.6492, 0.3946, 0.3217], ["V", "2c", 0.6554, 0.1002, 0.3152], ["O", "1a", 0.4943, 0, 0.4439], ["O", "1a", 0.5053, 0, 0.0309], ["O", "1a", 0.9401, 0, 0.4491], ["O", "1b", 0.3485, 0.5, 0.1705], ["O", "1b", 0.8058, 0.5, 0.1704], ["O", "1b", 0.8106, 0.5, 0.6359], ["O", "2c", 0.3045, 0.1705, 0.1429], ["O", "2c", 0.3075, 0.1658, 0.6562], ["O", "2c", 0.4639, 0.3328, 0.9627], ["O", "2c", 0.4722, 0.3337, 0.493], ["O", "2c", 0.8054, 0.1696, 0.1433], ["O", "2c", 0.822, 0.1671, 0.6652], ["O", "2c", 0.9841, 0.3417, 0.9777], ["O", "2c", 0.9935, 0.3315, 0.4941]], "relaxed_in": "r²SCAN+U (U = 2.4 eV on Ni and 1 eV on V)", "starting_structure": "a calculated one from the Materials Project"}, "ground_state": {"method": "r²SCAN+U", "program": "dft", "energy_above_hull_meV_per_atom": 29, "magnetic_order": "ferrimagnetic"}, "notes_on_the_results": {"notes": ["HSE06 puts the conduction bottom at Γ, so the electrons' masses may differ from these.", "HSE06 puts the valence top near k = (0.5, 0.5, −0.17), so the holes' masses may differ from these.", "The gap of these bands, 0.36 eV, is well under HSE06's, 1.43, but HSE06 can overstate the gaps of such compounds, so either may be the nearer.", "The real crystal may be a metal, without these band edges.", "The remaining notes are on the crystal's structure and ground state.", "The crystal's relaxation began in space group Amm2 with 36 atoms in the primitive cell, and didn't keep that symmetry.", "The lowest calculated mixture of competing phases rests on the fitted energy of Ni, with which that metal's compounds are usually off by 0.1 eV for each of its atoms, and seldom by over 0.3. Alloys and other metal-rich compounds of Ni are left out in r²SCAN+U, and one of them might lower the mixture."], "on_the_method": {"known_error": "We have no test on magnets or on bands as narrow as its electrons' and holes', whose masses depend strongly on the functional and the U, and whose real carriers often hop as small polarons."}}, "run_times": {"this_property": ["r²SCAN+U single point with band energies, 6 runs (36 atoms, 160 k-points, spin-polarised): from 2.5 min (bands at 1 k-point) to 8.7 min (bands at 320 k-points) on 16 vCPUs (AMD EPYC), summing to 33 min.", "BoltzTraP2, band interpolation and Boltzmann transport (36 atoms, 17 bands, 417 irreducible k-points): 10 s on 4 vCPUs (Intel Xeon).", "Together these used 8.9 vCPU-hours."]}}